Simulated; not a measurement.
{"fragment": "CHCHCHCHCHC", "formula": "C6H5", "face": "Co(0001)", "about": "Part of a network of reactions for the thermal atomic layer deposition of Co on itself. The slab was cut from the crystal at rev-vdW-DF2's lattice (a = 2.478, c = 4.003 Å), and is 6.0 Å thick, with its lowest 50% of atoms held. It's a magnet in rev-vdW-DF2, with up to 1.7 μB on an atom, and the learned potentials that proposed its structures take no spin. In rev-vdW-DF2's tests of this slab with Cl, CO and an adatom, a finer k-mesh than the energies' moved an energy of adsorption by up to 0.02 eV (1.2%), a wider cell (where the site was the same) by 0.01 eV (0.7%), and more held layers by 0.02 eV (0.9%), where the percentages are of those energies' mean size. r²SCAN+rVV10 makes the clean slab a stronger magnet than rev-vdW-DF2 does (1.80 μB an atom against 1.67), and can stand apart on it: counted from CH₄ and H₂, it puts a C atom 0.67 eV higher, against at most 0.13 on the pure metals without spin.", "method": "Plane-wave PAW DFT. rev-vdW-DF2 made the structures and vibrations, from starts that learned potentials proposed, and r²SCAN+rVV10, optB88-vdW and RPBE are single points on those structures. optB88-vdW is close kin to rev-vdW-DF2, so their agreement shows little, and RPBE has no dispersion, so it binds large fragments too weakly. A star marks what is adsorbed. Each fragment is alone in its cell on a clean face, where a film that grows is crowded and rough. Energies are electronic, with no zero-point energy unless they say so. The slab is Co64, with its lowest 32 atoms held, in a cell of 0.85 nm² by 22.5 Å, with a dipole correction. Its k-mesh is 2×2 shifted for structures and 3×3 shifted for energies, which are extrapolated from a Gaussian smearing of 0.2 eV. Each energy had a search for lower electronic states. rev-vdW-DF2's also tested for a magnet, and the other methods have spin only where it found one. Free molecules and solids were relaxed in rev-vdW-DF2 too, in cells and meshes of their own, and each method has one cutoff for them and the slab. Atoms count as bonded within 1.22 times the sum of their covalent radii plus 0.1 Å, and hollows of different stacking aren't told apart. Wavenumbers are with the slab held still, so by the reduced mass the stretch of a bond to one of its atoms is too low, by up to about half where that atom is much the lighter.", "search": "The learned potential PET-MAD relaxed 112 starts, which were made by docking it at random sites. It then tried 96 changes to the lowest. Another learned potential relaxed 144 more starts. DFT relaxed 4 of the proposed structures.", "known_errors": ["Against 9 binding energies of H, O and small molecules on Ru, Rh and Ir, derived from measurements, the mean absolute error was 0.33 eV (29% of the mean size) in rev-vdW-DF2, 0.49 (43%) in r²SCAN+rVV10, 0.33 (29%) in optB88-vdW and 0.29 (25%) in RPBE. In rev-vdW-DF2, all of them were too strong. RPBE's error is mostly that of NH₃ and two alkanes, which it binds too weakly or not at all. In rev-vdW-DF2, 7 differences between them of over 0.2 eV (0.61 on average) were 25% off, and 100% had the right sign. So rev-vdW-DF2 missed our pass mark (0.2 eV and 25%, with differences under 50% off and 85% right in sign). Trends between faces are barely tested. No measured case had a halogen, a precursor or a large ligand, or was on Mo or a compound.", "A random 75 early fragments were searched again, about three times as hard and from another seed. In rev-vdW-DF2 that found a state over 0.1 eV lower (3% of a mean formation energy) in 6 of them, by at most 0.8 eV. The larger ones among them had had about 50 to 65 starts on PET-MAD, where later ones have 112."], "first_starts_that_became_something_else_on_PET-MAD": {"cyclo[CCHCHCHCHCH]*": 5, "cyclo[CH(CHC)CHCHCH]*": 3, "cyclo[CCCHCCHCH]* + 2 H*": 1, "CHCH(C)CHCHCH*": 1, "others": 3}, "formation_energy_eV": {"reaction": "6 CH4(g) → CHCHCHCHCHC* + 9.5 H2(g)", "rev-vdW-DF2": 5.79, "r²SCAN+rVV10": 7.08, "optB88-vdW": 5.97, "RPBE": 8.36, "range": "2.57 eV, 38% of their mean size (1.29 eV without RPBE)", "signs": "agree"}, "in_rev-vdW-DF2": {"bonded": "C to 3 Co (×2); C to 1 Co (×4)", "bonds_to_the_slab_Å": {"C1–Co(s)": [1.84, 1.86, 1.92], "C2–Co(s)": [2.1], "C4–Co(s)": [2.17], "C6–Co(s)": [2.1], "C8–Co(s)": [2.12], "C10–Co(s)": [1.9, 2.02, 2.05]}, "own_bonds_Å": {"C1–C2": 1.41, "C2–C4": 1.46, "C4–C6": 1.43, "C6–C8": 1.46, "C8–C10": 1.42}, "bader_charge_e": -1.09, "bader_charges_e": {"C1": -0.49, "C2": -0.08, "C4": -0.1, "C6": -0.11, "C8": -0.08, "C10": -0.41}, "work_function_eV": {"clean": 5.21, "with_it": 4.33}, "d_band_centre_of_the_bonded_atoms_when_clean_eV": -1.39, "moment_of_the_cell_μB": {"clean": 106.89, "with_it": 102.85}, "largest_move_of_a_slab_atom_Å": 0.15, "wavenumbers_cm-1": "129 184 235 268 325 352 401 440 468 510 521 596 713 759 773 801 822 833 931 977 1096 1172 1182 1218 1336 1362 1385 1401 2588 2993 3001 3014 3024", "poses_and_their_eV_above_it_on_the_structures_mesh": [["C to 3 Co (×2); C to 1 Co (×4)", 0.0], ["C to 3 Co (×2); C to 1 Co (×3); C to 2 Co", 0.34], ["C to 3 Co (×2); C to 1 Co (×3); C to 2 Co; H to 1 Co", 0.34], ["C to 3 Co (×2); C to 1 Co (×2); C to 2 Co (×2)", 0.58]], "structure_Å": "C1 0.00 0.00 1.21; C2 1.11 -0.29 2.03; H3 1.12 -1.18 2.67; C4 2.26 0.60 2.12; H5 3.16 0.12 2.53; C6 2.33 2.03 2.11; H7 3.26 2.43 2.54; C8 1.23 2.98 2.09; H9 1.31 3.82 2.80; C10 0.00 2.75 1.42; H11 -0.89 3.26 1.90; Co(s) -1.27 -0.77 0.09; Co(s) 1.28 -0.76 -0.01; Co(s) -0.07 1.44 0.05; Co(s) 2.56 1.39 0.12; Co(s) 1.24 3.57 0.06; Co(s) -1.26 3.57 0.02"}, "doubts": ["Some of these results are doubtful; see the notes after them."], "notes_on_the_results": {"doubts": ["It changes the cell's moment by -4.0 μB in rev-vdW-DF2, but by -2.0 in r²SCAN+rVV10, so their magnetic states may differ."]}, "run_times": ["a search for a fragment's poses with the learned potential PET-MAD (75 atoms): 439 s on 16 vCPUs (AMD EPYC).", "relaxations with a learned potential, and not DFT (75 atoms): 25 s on one shared H100.", "rev-vdW-DF2 relaxation of a slab, 5 runs (64 to 75 atoms): 82 to 513 s each on 16 vCPUs (Intel Xeon).", "rev-vdW-DF2 single point on a slab, with a search for lower electronic states, 3 runs (64 to 75 atoms): 138 to 333 s each on 16 vCPUs (Intel Xeon).", "r²SCAN+rVV10 single point on a slab, with a search for lower electronic states, 2 runs (64 to 75 atoms): 241 to 360 s each on 16 vCPUs (AMD EPYC).", "optB88-vdW single point on a slab, with a search for lower electronic states, 2 runs (64 to 75 atoms): 277 to 341 s each on 16 vCPUs (Intel Xeon).", "RPBE single point on a slab, with a search for lower electronic states, 2 runs (64 to 75 atoms): 124 to 125 s each on 16 vCPUs (AMD EPYC).", "rev-vdW-DF2 force constants of an adsorbate by finite differences in the DFT code, 2 runs (75 atoms): 690 to 1,569 s each on 16 vCPUs (AMD EPYC, Intel Xeon)."]}